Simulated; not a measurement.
{"formula": "Ba2Au6GaGe", "space_group": "Immm", "property": "relaxed structure and formation energy", "method": {"name": "r²SCAN", "program": "our DFT code", "known_error": "On alloys and other crystals with few anions or none in our tests, it missed measured formation enthalpies by 0.05 eV per atom and volumes by 1.5% on average. Its competing phases and elements may have used any of our builds. Put on one zero, their energies agreed within 0.13 meV per atom in nine of ten, but about one magnetic run in fifty ended in another state."}, "notes": ["A learned potential took the relaxation's first steps, and DFT finished it. No distortion of lower symmetry was looked for, except any that an order of spins or orbitals brings, so the crystal may be unstable against one.", "The values with spin–orbit coupling rest on a further run, with no atom moved. All the others leave it out. In our tests on six compounds, our DFT code and VASP differed by 0.01 eV per atom on average in the coupling's effect on the formation energy.", "The hull is built from a list of measured and predicted phases of these elements, in the same method. Most of those were relaxed by a learned potential and then loosely by DFT, which in a few left the potential's cell as it was.", "In our tests the cohesive energies of 22 transition metals missed by 0.4 eV per atom on average, and a compound carries its elements' errors in proportion.", "The states at the Fermi level are averaged over about 0.1 eV.", "A label such as Au1 counts that element's sites, in the structure's order.", "The formation energy is relative to bcc Ba, fcc Au, α-Ga and diamond Ge.", "Our list of phases has no other structure of this formula, so none was compared."], "structure": {"cell": {"a": 7.004, "b": 7.019, "c": 10.23}, "sites": [["Ba", "4i", 0, 0, 0.2121], ["Au", "4j", 0.5, 0, 0.2494], ["Au", "8n", 0.2977, 0.2962, 0], ["Ga", "2b", 0, 0.5, 0.5], ["Ge", "2d", 0.5, 0, 0.5]], "relaxed_in": "r²SCAN", "before_relaxation": {"source": "a calculated one from the Alexandria database", "space_group": "Immm", "cell": {"a": 7.053, "b": 7.125, "c": 10.367}, "sites": [["Ba", "4i", 0, 0, 0.2132], ["Au", "4j", 0.5, 0, 0.2495], ["Au", "8n", 0.2967, 0.2954, 0], ["Ga", "2b", 0, 0.5, 0.5], ["Ge", "2d", 0.5, 0, 0.5]]}}, "values": {"formation_energy_eV_per_atom": -0.524, "energy_above_hull_meV_per_atom": 85, "cohesive_energy_eV_per_atom": 3.66, "band_gap_eV": 0.0, "states_at_fermi_level_per_eV_per_atom": 0.29, "unenhanced_sommerfeld_coefficient_mJ_per_K2_per_mol_of_atoms": 0.69, "density_g_per_cm3": 10.56, "volume_Å3_per_atom": 25.14, "magnetic_order": "none", "formation_energy_with_spin_orbit_eV_per_atom": -0.511, "band_gap_with_spin_orbit_eV": 0.0, "states_at_fermi_level_with_spin_orbit_per_eV_per_atom": 0.3, "dimensions_of_bonding": 3, "is_polar": false, "nearest_neighbours_Å": {"Au–Ga": 2.52, "Au–Ge": 2.53, "Ba–Au": 3.52}, "neighbours": {"Ba": "12 Au at 3.52 to 3.66 Å, 2 Ga at 4.12 Å, 2 Ge at 4.13 Å and 1 Ba at 4.34 Å [2 more Ge at 4.58 Å]", "Au1": "1 Ga at 2.55 Å, 1 Ge at 2.56 Å (Ga–Au–Ge 180°) and 4 Ba (2 at 3.52 and 2 at 3.53 Å)", "Au2": "1 Ga at 2.52 Å, 1 Ge at 2.53 Å (Ga–Au–Ge 159°), 2 Au at 2.83 and 2.86 Å and 4 Ba (2 at 3.57 and 2 at 3.66 Å) [4 more Au at 3.58 to 3.60 Å]", "Ga": "6 Au (4 at 2.52 and 2 at 2.55 Å) [octahedron, angles 69 to 111°]", "Ge": "6 Au (4 at 2.53 and 2 at 2.56 Å) [octahedron, angles 69 to 111°]"}, "lowest_mixture_of_other_formulas": [{"formula": "BaAu3Ga", "space_group": "P4/nmm", "share_of_atoms": 0.5, "formation_energy_eV_per_atom": -0.636, "structure_is_from": "our own calculations"}, {"formula": "BaAu3Ge", "space_group": "P4/nmm", "share_of_atoms": 0.5, "formation_energy_eV_per_atom": -0.582, "structure_is_by_analogy": true}], "energy_above_that_mixture_meV_per_atom": 85}, "notes_on_the_results": {"notes": ["No lower state came from starting with parallel spins."]}, "run_times": {"relaxation_and_ground_state": ["The learned potential PET-MAD, first guess at the structure, which DFT may not use (10 atoms): 7 s on 4 vCPUs (AMD EPYC).", "Our DFT code, r²SCAN single point, 5 runs (10 atoms): from 11 s (5×5×5 k-mesh, light settings) to 30 s (7×7×7 k-mesh) on 4 vCPUs (Intel Xeon), summing to 95 s.", "Our DFT code, r²SCAN relaxation, 2 runs (10 atoms): 17 s (144 k-points, 5 steps) and 21 s (7×7×7 k-mesh, 4 steps) on 16 vCPUs (Intel Xeon).", "Our DFT code, r²SCAN single point with band energies (10 atoms, 200 k-points, bands at 152 k-points): 16 s on 16 vCPUs (AMD EPYC).", "Our DFT code, r²SCAN single point with density of states (10 atoms, 4×4×4 k-mesh, 8×8×8 k-mesh for the density of states): 11 s on 16 vCPUs (AMD EPYC).", "Our DFT code, r²SCAN+SOC single point with density of states (10 atoms, 4×4×4 k-mesh, 8×8×8 k-mesh for the density of states): 51 s on 16 vCPUs (Intel Xeon).", "Together these used 38 vCPU-minutes."]}}